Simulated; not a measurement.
{"formula": "WMn2B4", "space_group": "Immm", "property": "vacancy", "of": {"defect": "Mn vacancy", "ends_as": "W on Mn's site beside a vacancy of W", "charge": 0}, "method": {"name": "r²SCAN supercell, relaxed in a fixed cell", "program": "dft", "known_error": "In 25 pure metals the vacancy's energy was 0.3 eV from the measured one on average and up to 1.1 eV off; no alloy or metallic compound was checked, and of magnetic compounds only two oxides, whose O vacancies were 0.3 and 0.9 eV too high."}, "notes": ["It is in a ferromagnetic supercell of 105 atoms that repeats every 9.3 Å.", "In the compound the chemical potential of Mn is at most its element's, and wherever it is lower, the vacancy costs less by as much.", "The values leave out spin–orbit coupling.", "The remaining notes are on the crystal's structure and ground state.", "r²SCAN can give a metal moments that are too large, or that the real one lacks, and can choose the wrong order."], "structure": {"cell": {"a": 3.008, "b": 3.087, "c": 12.868}, "sites": [["W", "2a", 0, 0, 0], ["Mn", "4j", 0.5, 0, 0.1866], ["B", "4i", 0, 0, 0.4287], ["B", "4j", 0.5, 0, 0.3539]], "relaxed_in": "r²SCAN", "starting_structure": "a calculated one from the Materials Project"}, "values": {"formation_energy_with_its_atom_put_in_its_element_eV": 0.89, "the_same_with_no_atom_moved_eV": 2.23, "element_as": "antiferromagnetic δ-Mn (space group Im-3m, lower in r²SCAN than its usual form)", "change_of_net_moment_muB": 0.7}, "ground_state": {"method": "r²SCAN", "program": "dft", "energy_above_hull_meV_per_atom": 37, "magnetic_order": "ferromagnetic"}, "notes_on_the_results": {"notes": ["Relaxing moves the nearest atoms: 7 B by 0.04 Å outwards on average. One W atom moves into the empty site and leaves its own, so the defect is an antisite beside a vacancy of W. The distances that shorten by 0.4 Å or more, to under 3.6 Å, are 1 B–W from 4.80 to 2.19 Å, 2 Mn–W from 4.32 to 2.71 Å, 2 Mn–W from 5.26 to 2.76 Å, 2 B–W from 3.87 to 2.26 Å, 1 Mn–W from 5.11 to 3.00 Å, 2 Mn–W from 4.19 to 3.09 Å and 2 more, which may include new bonds.", "A learned potential (PET-OMat) gave DFT its first guess, and found no other low minimum by pushing the atoms around this vacancy. The potential also relaxed nearby atoms of other elements into the empty site. Only its lowest result was a further starting structure for DFT, with one W moved in from 2.8 Å away. That led to the lowest form. A form with the site still empty could persist behind a barrier, which wasn't calculated. Such a search can miss a still lower form. Also relaxed: the same site from its first guess, 1.15 eV higher (its largest move is B's 0.10 Å)."]}, "run_times": {"this_property": ["The learned potential PET-OMat, relaxations of a supercell with a vacancy (104 atoms, 1 defect position): 90 s on 16 vCPUs (AMD EPYC).", "r²SCAN relaxation in a fixed cell (104 atoms, 3×3×3 k-mesh, spin-polarised, 4 steps): 1.9 min on 16 vCPUs (AMD EPYC).", "r²SCAN single point, 2 runs (7 atoms, spin-polarised): 10 s (405 k-points) and 5.3 min (2,880 k-points) on 4 vCPUs (Intel Xeon).", "r²SCAN single point, 2 runs (104 atoms, spin-polarised): 85 s (3×3×3 k-mesh) and 5.8 min (192 k-points) on 16 vCPUs (AMD EPYC).", "r²SCAN relaxation in a fixed cell, 2 runs (3×3×3 k-mesh, spin-polarised, 5 steps): 2.2 min (104 atoms) and 6.4 min (105 atoms) on 16 vCPUs (Intel Xeon).", "r²SCAN single point, 2 runs (104 atoms, spin-polarised): 2.3 min (3×3×3 k-mesh) and 7.1 min (192 k-points) on 16 vCPUs (Intel Xeon).", "Together these used 8.0 vCPU-hours.", "Its runs, timed or not, include those on the perfect crystal, but not any shared ones behind its element's energy.", "Besides those, the learned potential PET-OMat, relaxations with an atom of another element moved into the empty site: 26 min on 16 vCPUs (AMD EPYC), for 64 vacancies at once."]}}